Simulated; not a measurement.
{"formula": "CaTa6C3S6", "space_group": "C2/m", "property": "band gap", "method": {"name": "HSE06, without phonons or spin–orbit coupling, but for the values that name the coupling", "program": "dft", "known_error": "In our tests HSE06 closed several narrow gaps, of up to 0.3 eV, and an optical one of 0.75 eV. A zero can also be false where the real crystal has a lower symmetry."}, "notes": ["The calculation keeps the crystal's symmetry, so it could miss a gap that needs orbitals or charges to order, or atoms to pair."], "structure": {"cell": {"a": 5.753, "b": 9.983, "c": 9.734, "beta": 101.36}, "sites": [["Ca", "2a", 0, 0, 0], ["Ta", "4i", 0.1269, 0, 0.382], ["Ta", "8j", 0.1269, 0.3334, 0.3814], ["C", "2d", 0, 0.5, 0.5], ["C", "4h", 0, 0.1671, 0.5], ["S", "4i", 0.2667, 0, 0.7894], ["S", "8j", 0.2382, 0.1683, 0.2109]], "relaxed_in": "r²SCAN", "starting_structure": "a guess, made by putting other elements into another crystal's structure, and relaxing or resizing it with learned potentials"}, "values": {"band_gap_eV": 0.0, "band_gap_with_spin_orbit_eV": 0.0}, "ground_state": {"method": "r²SCAN", "program": "dft", "energy_above_hull_meV_per_atom": 0, "band_gap_eV": 0.0, "band_gap_with_spin_orbit_eV": 0.0, "magnetic_order": "none"}, "notes_on_the_results": {"notes": ["When HSE06 is made self-consistent with spin–orbit coupling, there is still no gap."]}, "run_times": {"this_property": ["HSE06 single point with band energies (16 atoms, 75 k-points, bands at 12 k-points): 45 s on 16 vCPUs (AMD EPYC).", "HSE06 single point (16 atoms, 75 k-points): 28 s on 16 vCPUs (AMD EPYC).", "r²SCAN+SOC single point with band energies (16 atoms, 120 k-points, with a search for the band edges over many further k-points): 73 s on 16 vCPUs (AMD EPYC).", "HSE06+SOC single point with band energies (16 atoms, 75 k-points, bands at 4 k-points): 3.5 min on 32 vCPUs (AMD EPYC).", "Together these used 2.5 vCPU-hours."]}}